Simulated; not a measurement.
{"formula": "ZrCuGeAs", "space_group": "P4/nmm", "property": "optical response and colour of a metal", "method": {"name": "r²SCAN", "program": "dft", "known_error": "In our tests on 21 metals, its reflectance near 633 nm missed the measured one by 4 percentage points in the median, but by 19 to 28 in copper, TiN and AuAl₂, and in an earlier test by 38 in VN."}, "notes": ["The spectrum is that of independent particles, without local fields or spin–orbit coupling. The free electrons' damping isn't calculated, but taken as 0.1 eV. The transitions between bands are smeared by 0.1 eV, and their lifetimes, which would smooth peaks and dips, are left out.", "A reflectance is a flat surface's at normal incidence, and the colour is that of its mirror reflection in daylight. They and ε are means over polarisations. The film is free-standing and has that mean ε, and the sunlight is AM1.5G. The sphere is far smaller than the wavelength, and a value for a range is a mean over photon energy.", "r²SCAN puts the filled d bands of Cu too high, so any transitions from them begin too low, in a true metal by some tenths of an eV.", "The lowest plasmon is taken as the first energy at which ε₁ rises through zero with an ε₂ under 2, or under 5 if that zero is sharp. The strongest peak of energy loss can lie far higher. Over 8 eV ε₁ often grazes zero, so the plasmon can be many eV wide, and another zero could have counted. Its energy hasn't been tested against measurement.", "The remaining notes are on the crystal's structure and ground state.", "A crystal with this formula and space group has been made, but this one began from another, predicted structure, and needn't have the same arrangement of atoms."], "values": {"unscreened_plasma_energy_of_free_electrons_eV": 4.9, "least_unscreened_plasma_energy_over_polarisations_eV": 3.32, "polarisation_of_plasmon_and_onset": "across c", "lowest_plasmon_eV": 17.85, "interband_onset_eV": null, "reflectance_percent": {"450 nm": 52, "550 nm": 57, "633 nm": 59, "650 nm": 59}, "permittivity_at_633_nm": {"ε1": -0.78, "ε2": 27}, "interband_ε2": {"0.5 eV": 50, "0.75 eV": 42, "1 eV": 46, "1.25 eV": 30, "1.5 eV": 25, "2 eV": 26, "3 eV": 20, "5 eV": 9.9}, "plasmonic_quality_−ε1/ε2_at_633_nm": 0.03, "colour_CIELAB": {"L*": 80, "a*": 1, "b*": 4, "C*": 4}, "sunlight_absorbed_by_an_opaque_piece_percent": 39, "daylight_through_a_10_nm_film_percent": 20, "width_of_hyperbolic_range_eV": 0.0, "absorption_of_a_small_sphere_in_water_um2_per_um3": {"400 to 700 nm": 13, "700 to 1350 nm": 4.5}, "mean_interband_ε2_from_800_to_2500_nm": 38}, "structure": {"origin_choice": 2, "cell": {"a": 3.836, "c": 9.063}, "sites": [["Zr", "2c", 0.25, 0.25, 0.2651], ["Cu", "2a", 0.75, 0.25, 0], ["Ge", "2c", 0.25, 0.25, 0.8305], ["As", "2b", 0.75, 0.25, 0.5]], "relaxed_in": "r²SCAN", "starting_structure": "a calculated one from the Open Quantum Materials Database"}, "ground_state": {"method": "r²SCAN", "program": "dft", "energy_above_hull_meV_per_atom": 76, "magnetic_order": "none"}, "notes_on_the_results": {"notes": ["The free electrons' plasma energy is 4.90 eV (5.5 across c and 3.3 along c). The plasmon is given for light polarised across c, where the crystal conducts best. That polarisation's ε₁ first rises through zero at 2.49 eV, but with an ε₂ of 18 that is too damped to count as a plasmon. The lowest zero that is sharp, or has little loss, is the plasmon at 17.85 eV.", "For light polarised across c, the ε₂ of the transitions between bands is already over 1 at 0.3 eV, the lowest energy that is looked at, so no onset is given. A clear window, in which it stays under 1 just above the plasmon, is looked for only where the plasmon lies under 5 eV.", "The absorption of a small sphere of it in water has no strong, clear peak between 0.5 and 5 eV, but rises to 53 μm² per μm³ by 5 eV. The sphere's plasmon needs ε₁ near −3.5 and a small ε₂.", "From 0.46 eV to 1.95 eV, ε₁ is negative for one polarisation and positive for another, and that is the widest of several such stretches. But to count as hyperbolic it has to be larger in size than ε₂ in both, and no such range is 0.05 eV wide. Within that stretch it comes nearest at 0.69 eV, where ε is −35 + 51i across c and 21 + 43i along c.", "The remaining notes are on the crystal's structure and ground state.", "Another structure of this formula, one from the Materials Project in space group P4/nmm too but with its atoms arranged differently, lies 73 meV per atom below the crystal."]}, "run_times": {"this_property": ["r²SCAN single point with independent-particle optics (8 atoms, 432 k-points, 113 bands, k·p interpolation between the k-points): 88 s on 4 vCPUs (AMD EPYC)."]}}